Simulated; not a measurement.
{"defect": "a vacancy of O", "passivant": "F", "place": "0.7 Å into the orthorhombic HfO₂ from interface 1, orthorhombic HfO₂(100) under amorphous SiO₂", "stack": "orthorhombic HfO₂(100) on amorphous SiO₂", "series": ["the passivants of one O vacancy (at O137, a vacancy of O) in a stack of orthorhombic HfO₂(100) on amorphous SiO₂, by the passivant", "F, at the vacancy that O137 leaves in a stack of orthorhombic HfO₂(100) on amorphous SiO₂, and in stacks of the same bonding, by the share of Zr among Hf and Zr"], "model": "The clean cell has 261 atoms and is 11.3 × 11.3 Å in the plane. It repeats 13 Å of orthorhombic HfO₂ and 13 Å of amorphous SiO₂, with no vacuum. The periodic stack has 13 Å of orthorhombic HfO₂(100), at its own lattice, and 13 Å of amorphous SiO₂, with two abrupt interfaces and no hydrogen. The crystal's longest axis is normal to the interfaces, so it is polarised along them, and not across them. The glass was melted and quenched between the crystal's faces, with springs to keep the crystal whole, on the learned potential NEP89, and then annealed on the learned potential PET-MAD, while a restraint kept the layers from polarising along the normal. This one was chosen from 8 that r²SCAN relaxed, by their energies, gaps, built-in fields and odd coordinations. r²SCAN aged it by keeping whichever of 210 local disturbances lowered it, and relaxed its atoms and its period. It is one model of many possible local structures.", "method": "Plane-wave PAW DFT in our DFT code, with waves that fade out about a cutoff of 510 eV and end at 561, the one k-point (¼, ¼, ¼) and 0.01 eV of Gaussian smearing. The meta-GGA r²SCAN and the screened hybrid HSE06 each relaxed all the atoms, at a fixed lattice. The learned potential PET-MAD, which knows no charge, relaxed 34 starts of the bare defect and 44 with the passivant, and proposed their forms. Rough neutral single points, and then the relaxed states' orbitals, suggested which charges could be stable with the Fermi level between about -0.6 and 6.9 eV on HSE06's scale below. No charge past ±4 was tried, nor past ±2 in a cell that differs from the clean one only by an O atom or an added H. r²SCAN relaxed the likeliest forms, and any that were built by rule, with the charge +2, +1 or 0 when bare and +3, +2, +1, 0 or −1 with the passivant. In each charge that the bare defect or the passivated one held, it also relaxed any new form among the lowest two that another learned potential found from those forms and 32 or more distortions. For the bare and the passivated defect that search had two rounds, whose starts and forms are counted together, repeats included. The second had more and other distortions, and handed up to twice as many forms to r²SCAN. HSE06 relaxed the lowest of them, and further starts. Each charge's lowest state was then solved again with a free spin and a search for lower electronic states. A charge counts only if it stays at the defect, and its periodic images are removed by this study's own solution of Komsa and Pasquarello's model for layered dielectrics. The single points are only of the charges that HSE06 holds. So small a cell can't show a shallow level. A layer's band edges are calculated apart, in the same functional on a k-mesh, and lined up by the potential at its inner atoms. They are the bulk material's, and lack a thin layer's confinement, though a monolayer's are those of the lone sheet. A crystal's have r²SCAN's shift from spin–orbit coupling, which nothing else has, and a glass's lie in the tails of its bands. No energy has vibrations or temperature.", "known_errors": "Against 10 measured activation energies of H₂'s reaction with dangling bonds and of the H's loss, with zero-point terms, HSE06 was 0.35 eV off on average (16% of their size). That missed our marks, but beat predicting no change between like cases. The others' mean misses were: HISS 0.36 eV (17%), r²SCAN 0.39 eV (18%). At the Si and Ge of a channel, its barriers counted from H₂ in the gas were on average 0.33 eV too low (21%), and its energies to free an H atom 0.48 eV too high (18%). Some of the measured barriers count from H₂ dissolved in the oxide, which could move that first error by 0.1 eV (6%) either way. Those are all in Si, SiGe, SiC or SiO₂, and no other material's, passivant's or step's energy was checked. r²SCAN's anharmonic X–H stretches were on average 2.6% from 12 measured ones, some of them on free surfaces. That failed our check, as it did no better between like cases than predicting no change. Against 10 measured levels of dangling bonds at Si and SiC under SiO₂, HSE06 was 0.58 eV off on average (28% of the gap). That failed our check, as it did no better between like cases than predicting no change. On Si its +1/0 levels were on average 0.31 eV too low (28%), and its 0/−1 levels 0.13 eV too high (12%). Against 46 measured levels of main-group defects in bulk crystals, placed in the middle of such stacks' channels, HSE06 gave a value for 43, and was 0.13 eV off on average (7% of the gap). That missed our marks, but beat predicting no change between like cases. Against 24 measured levels of transition metals placed likewise, HSE06 was 0.18 eV off on average (13% of the gap). That passed our check. Against 9 measured levels in insulators, which are less surely assigned, HSE06 gave a value for 7, and was 0.54 eV off on average (8% of the insulator's calculated gap), mostly too low. That missed our marks, but beat predicting no change between like cases. Against 36 measured valence offsets at insulators, HSE06 was 0.73 eV off on average (36% of their size), mostly too low. That missed our marks, but beat predicting no change between like cases. HSE06's isotropic hyperfine couplings were a median of 22% from 9 measured ones. That missed our marks, but beat predicting no change between like cases. This stack's HSE06 barrier for holes from orthorhombic HfO₂ into amorphous SiO₂, as a mean over its interfaces, is 0.52 eV (52%) under the median of 2 laboratories' measurements. A 4×4 k-mesh moved r²SCAN's formation energies of seven defects by up to 0.03 eV (about 1%) in a stack on Si that is 12 Å wide, and a Si vacancy's by 0.18 eV (about 5%) in one of 11 Å. The search for forms had one round unless the method says two, and it can miss a lower one, above all in a glass. After one round, a harder search put some charge over 0.1 eV lower in r²SCAN in 18 of 70 random defects, by 0.55 eV on average (19% of those formation energies) and up to 1.3. After two, a third round did so in 8 of 50 others, by 0.47 eV on average (23% of those formation energies) and up to 1.0. A state with fewer than two unpaired electrons had our DFT code's light search for lower electronic states, and its standard one lowered none of 180 such states. In 139 defects, VASP's r²SCAN levels on the same structures differed by 0.02 eV on average (0.8% of the first layer's HSE06 gap). In 73 cases drawn at random, a wider search from another seed found a passivated form over 0.1 eV lower in r²SCAN for 21, by up to 3.44 eV (74% of its binding energy). In 69 cases, VASP's r²SCAN binding energy on the same structures differed by 0.03 eV on average (0.5%).", "notes": ["The lone interstitial: In HSE06's charge −1 it brings the new bonds Hf22–O81, Hf27–F262, Hf32–F262 and Hf38–F262. Charge +1 is lower in part of the gap, with holes in a new bond between two of the stack's anions beside the F."], "conventions": "Edges, levels and orbitals count from each functional's own valence edge of orthorhombic HfO₂, where that layer comes nearest to the bare defect, though a lone interstitial inside that layer counts from the edge at its own place. A built-in field makes that edge vary with depth, which moves any energy that changes the charge. A binding energy is what it takes to remove the passivant, and a reaction energy is negative where passivation gives energy off. An energy at an edge or at mid-gap has the Fermi level there in orthorhombic HfO₂, and each defect in its lowest held charge. Atoms keep their numbers in the clean stack, added ones follow those, and z runs across the layers. Each near atom is at its periodic image nearest the defect, so a bond may cross the cell's edge. An IAO charge is an atom's charge in our DFT code's intrinsic atomic orbitals.", "band_edges_eV": {"HSE06": {"orthorhombic HfO₂": {"valence": 0.0, "conduction": 6.03}, "amorphous SiO₂": {"valence": -0.56, "conduction": 6.91}}, "HISS": {"orthorhombic HfO₂": {"valence": 0.0, "conduction": 6.91}, "amorphous SiO₂": {"valence": -0.61, "conduction": 7.94}}, "TASK": {"orthorhombic HfO₂": {"valence": 0.0, "conduction": 5.81}, "amorphous SiO₂": {"valence": -0.56, "conduction": 7.94}}, "r²SCAN": {"orthorhombic HfO₂": {"valence": 0.0, "conduction": 4.89}, "amorphous SiO₂": {"valence": -0.49, "conduction": 5.87}}, "G₀W₀ from HSE06, in the bulk crystal, on HSE06's scale, with no like correction to the defect's levels": {"known_error": "G₀W₀'s edges aren't shown to be better than the hybrids'. It has no vertex terms or vibrations, its gap of Si is 1.41 eV, or 26% over the 1.12 measured at room temperature, and a start from r²SCAN made seven crystals' gaps 6 to 15% narrower.", "orthorhombic HfO₂": {"valence": -0.82, "conduction": 6.08}}}, "binding_energy_eV": {"against a free F atom": {"with both in charge +1": {"HSE06": 6.93, "HISS": 7.15, "r²SCAN": 7.24}, "with both in charge 0": {"HSE06": 6.06, "HISS": 6.2}, "at the valence edge": {"HSE06": 2.49, "HISS": 2.09, "r²SCAN": 3.65}, "at mid-gap": {"HSE06": 5.51, "HISS": 5.54, "r²SCAN": 6.09}, "at the conduction edge": {"HSE06": 6.36, "r²SCAN": 6.49}}, "against interstitial F, as found at one place 4.6 Å into the orthorhombic HfO₂": {"at the valence edge, with that as the fluoride ion": {"HSE06": 3.22, "r²SCAN": 3.2}, "at mid-gap, with that as the fluoride ion": {"HSE06": 3.22, "r²SCAN": 3.2}, "at the conduction edge, with that as the fluoride ion": {"r²SCAN": 1.15}, "at the valence edge, with that in its lowest charge, which in HSE06 is +1": {"HSE06": -0.58, "r²SCAN": 1.07}}}, "reaction_energy_at_mid-gap_eV": {"exchanging atoms with F₂ molecules": {"HSE06": -4.73, "HISS": -4.89, "r²SCAN": -5.23}, "from HF, giving off 1/2 H₂": {"HSE06": -1.83, "HISS": -1.85, "r²SCAN": -2.42}}, "effect on the gap of orthorhombic HfO₂": {"bare, it has a deep level in the gap; with the passivant, it has a deep level in the gap": ["HSE06", "HISS", "TASK"], "bare, it has a deep level in the gap; with the passivant, it has the charge +1 across the gap, as a fixed charge or an ionised donor": ["r²SCAN"]}, "lowest_held_charges_as_the_Fermi_level_rises_through_that_gap": {"passivated": {"HSE06": ["+1", "−1"], "HISS": ["+1", "−1"], "TASK": ["+1", "−1"], "r²SCAN": ["+1"]}}, "charge_transition_levels_eV": {"bare": {"+2/+1": {"HSE06": 4.44, "HISS": 5.06, "TASK": 3.93, "r²SCAN": 3.59}, "+1/0": {"HSE06": 4.89, "HISS": 5.6, "TASK": 4.51, "r²SCAN": 4.13}}, "passivated": {"+1/0, which are never the lowest together in HSE06": {"HSE06": 5.77, "HISS": 6.55, "TASK": 5.49}, "+1/−1": {"HSE06": 5.75, "HISS": 6.54, "TASK": 5.44}, "0/−1, which are never the lowest together in HSE06": {"HSE06": 5.73, "HISS": 6.54, "TASK": 5.39}}}, "agreement_of_the_functionals": {"spread_of_the_binding_energy_at_mid-gap": "0.58 eV, or 11% of HSE06's binding energy", "all_give_the_reaction_with_the_elements_one_sign": true}, "bare_at_mid-gap_in_HSE06": [{"charge": "+2", "net_spin_moment_mu_B": 0, "atoms": [{"atom": "Hf45", "bonds_angstrom": {"O100": 2.029, "O117": 2.047, "O101": 2.052, "O127": 2.081, "O134": 2.117, "O225": 2.155}, "iao_charge": 1.57, "iao_charge_in_the_clean_stack": 1.51}, {"atom": "Hf49", "bonds_angstrom": {"O229": 1.969, "O132": 2.06, "O126": 2.065, "O115": 2.111, "O106": 2.311, "O250": 2.401, "O205": 2.557}, "iao_charge": 1.62, "iao_charge_in_the_clean_stack": 1.63}], "distances_across_the_defect_angstrom": {"Hf45–Hf49": 3.92}, "new_bonds_angstrom": {"Hf49–O106": 2.31, "Hf49–O250": 2.4}, "largest_move_of_a_host_atom_angstrom": {"within 5 Å": 0.89, "beyond": 0.26}, "localised_orbitals": [{"eV": 5.54, "spin": "both", "filling": 0.0, "share_on_the_near_atoms": 0.71, "largest_shares": {"Hf45": 0.35, "O229": 0.08, "O127": 0.07}}], "included_correction_for_periodic_images_eV": 0.16}], "higher_forms_with_the_passivant": {"charge 0": {"HSE06": [{"eV_higher": 0.1, "net_spin_moment_mu_B": 1, "new_bonds_angstrom": {"Hf45–F262": 2.08, "Hf49–O106": 2.57, "Hf49–F262": 2.14}, "broken_bonds_angstrom": {"Hf46–O98": 2.94}}]}}, "charges_tried_and_not_held_with_the_passivant": {"r²SCAN": {"+3": "a hole lay in the stack's own filled states, wholly or in part", "+2": "the charge or a change of bonds went elsewhere in the stack", "0": "an electron lay in the stack's own empty states, wholly or in part", "−1": "an electron lay in the stack's own empty states, wholly or in part"}}, "run_times": ["r²SCAN relaxation in our DFT code (261 atoms): 95 s on 16 vCPUs (AMD EPYC).", "search of the defect's forms with the learned potential PET-MAD, 6 runs (260 to 262 atoms): 170 to 624 s each on 16 vCPUs (AMD EPYC, Intel Xeon).", "r²SCAN single point with a search for lower states in our DFT code (261 atoms): 261 s on 16 vCPUs (AMD EPYC).", "r²SCAN rough single points on the proposed forms in our DFT code, 10 runs (260 to 262 atoms): 62 to 368 s each on 16 vCPUs (AMD EPYC, AMD EPYC 9755, Intel Xeon, Intel Xeon 6975P-C).", "r²SCAN relaxation in our DFT code, 52 runs (260 to 262 atoms): 13 to 41 s each on one H100.", "relaxations with a learned potential, and not DFT, 14 runs (260 to 262 atoms): 4 to 18 s each on one shared H100.", "r²SCAN single point with a search for lower states in our DFT code, 9 runs (260 to 262 atoms): 18 to 30 s each on one H100.", "HSE06 relaxation in our DFT code (261 atoms): 481 s on 32 vCPUs (AMD EPYC).", "HSE06 single point with a search for lower states in our DFT code (261 atoms): 63 s on one H200.", "HSE06 relaxation in our DFT code, 14 runs (260 to 262 atoms): 19 to 119 s each on one H100.", "HSE06 single point with a search for lower states in our DFT code, 9 runs (260 to 262 atoms): 58 to 90 s each on one H100.", "HISS single point with a search for lower states in our DFT code, 6 runs (260 to 261 atoms): 71 to 112 s each on one H100.", "HISS single point with a search for lower states in our DFT code (261 atoms): 75 s on one H200.", "TASK single point with a search for lower states in our DFT code, 6 runs (260 to 261 atoms): 18 to 36 s each on one H100.", "TASK single point with a search for lower states in our DFT code (261 atoms): 414 s on 16 vCPUs (AMD EPYC)."]}